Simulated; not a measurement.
{"formula": "Mg3ZnBi", "space_group": "P2_1/m", "property": "optical response and colour of a metal", "method": {"name": "r²SCAN", "program": "dft", "known_error": "In our tests on 21 metals, its reflectance near 633 nm missed the measured one by 4 percentage points in the median, but by 19 to 28 in copper, TiN and AuAl₂, and in an earlier test by 38 in VN."}, "notes": ["The spectrum is that of independent particles, without local fields or spin–orbit coupling. The free electrons' damping isn't calculated, but taken as 0.1 eV. The transitions between bands are smeared by 0.1 eV, and their lifetimes, which would smooth peaks and dips, are left out.", "A reflectance is a flat surface's at normal incidence, and the colour is that of its mirror reflection in daylight. They and ε are means over polarisations. The film is free-standing and has that mean ε, and the sunlight is AM1.5G. The sphere is far smaller than the wavelength, and a value for a range is a mean over photon energy.", "The lowest plasmon is taken as the first energy at which ε₁ rises through zero with an ε₂ under 2, or under 5 if that zero is sharp. The strongest peak of energy loss can lie far higher. Over 8 eV ε₁ often grazes zero, so the plasmon can be many eV wide, and another zero could have counted. Its energy hasn't been tested against measurement."], "values": {"unscreened_plasma_energy_of_free_electrons_eV": 4.15, "least_unscreened_plasma_energy_over_polarisations_eV": 3.46, "polarisation_of_plasmon_and_onset": "in the direction in which the crystal conducts best", "lowest_plasmon_eV": 12.48, "interband_onset_eV": null, "reflectance_percent": {"450 nm": 64, "550 nm": 63, "633 nm": 63, "650 nm": 63}, "permittivity_at_633_nm": {"ε1": -2.7, "ε2": 30}, "interband_ε2": {"0.5 eV": 57, "0.75 eV": 42, "1 eV": 29, "1.25 eV": 28, "1.5 eV": 30, "2 eV": 29, "3 eV": 17, "5 eV": 3.6}, "plasmonic_quality_−ε1/ε2_at_633_nm": 0.09, "colour_CIELAB": {"L*": 83, "a*": 0, "b*": -1, "C*": 1}, "sunlight_absorbed_by_an_opaque_piece_percent": 38, "daylight_through_a_10_nm_film_percent": 15, "width_of_hyperbolic_range_eV": 0.0, "absorption_of_a_small_sphere_in_water_um2_per_um3": {"400 to 700 nm": 11, "700 to 1350 nm": 4.2}, "mean_interband_ε2_from_800_to_2500_nm": 35}, "structure": {"cell": {"a": 7.573, "b": 4.379, "c": 7.574, "beta": 113.8}, "sites": [["Mg", "2e", 0.0595, 0.25, 0.1637], ["Mg", "2e", 0.6155, 0.25, 0.8279], ["Mg", "2e", 0.792, 0.25, 0.4828], ["Zn", "2e", 0.4129, 0.25, 0.4359], ["Bi", "2e", 0.2025, 0.25, 0.8243]], "relaxed_in": "r²SCAN", "starting_structure": "a calculated one from the Alexandria database"}, "ground_state": {"method": "r²SCAN", "program": "dft", "energy_above_hull_meV_per_atom": 88, "magnetic_order": "none"}, "notes_on_the_results": {"notes": ["The free electrons' plasma energy is 4.15 eV (4.5 along b, 4.4 at 29° from c and 3.5 at 53° from a). The plasmon is given for light polarised in the direction in which the crystal conducts best. That polarisation's ε₁ first rises through zero at 0.93 eV, but with an ε₂ of 26 that is too damped to count as a plasmon. The lowest zero that is sharp, or has little loss, is the plasmon at 12.48 eV.", "Up to 8 eV, the mean ε₂ of the transitions between bands has a local peak of 57 at 0.5 eV. For light polarised in the direction in which the crystal conducts best, the ε₂ of the transitions between bands is already over 1 at 0.3 eV, the lowest energy that is looked at, so no onset is given. A clear window, in which it stays under 1 just above the plasmon, is looked for only where the plasmon lies under 5 eV.", "At 633 nm, by axis, ε is −17 + 27i at 21° from c, 3.5 + 27i along b and 5.2 + 35i at 44° from a. Depending on the polarisation, the reflectance runs from 56 to 71%, a contrast of 15 points.", "The absorption of a small sphere of it in water has no strong, clear peak between 0.5 and 5 eV, but rises to 104 μm² per μm³ by 5 eV. The sphere's plasmon needs ε₁ near −3.5 and a small ε₂.", "From 0.67 eV to 2.20 eV, ε₁ is negative for one polarisation and positive for another. But to count as hyperbolic it has to be larger in size than ε₂ in both, and no such range is 0.05 eV wide. Within that stretch it comes nearest at 1.77 eV, where ε is −15 + 37i at 26° from c and 15 + 36i at 50° from a."]}, "run_times": {"this_property": ["r²SCAN single point with independent-particle optics (10 atoms, 294 k-points, 147-point k-mesh for the optics, 123 bands, k·p interpolation between the k-points): 49 s on 16 vCPUs (AMD EPYC)."]}}